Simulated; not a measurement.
{"formula": "MgZn4Co6O16", "space_group": "Cm", "property": "band gap", "method": {"name": "HSE06, without phonons or spin–orbit coupling", "program": "dft", "known_error": "In our tests on 44 magnetic insulators of 3d metals, HSE06 missed the measured gap, mostly an edge of absorption, by 0.7 eV on average, and was usually too wide."}, "notes": ["The least direct gap is taken within one spin.", "HSE06's band edges were sought on its k-mesh, at points where the ground state's bands lie at or near their edges, and where its own levels pointed to a narrower gap. So a place that symmetry doesn't fix is usually taken from those bands, and is only rough.", "Coordinates of k are in the reciprocal axes of the conventional cell.", "The remaining notes are on the crystal's structure and ground state.", "r²SCAN+U can choose the wrong magnetic order, or give one to a crystal that really has none."], "caution": "The crystal's structure or ground state is in some doubt; see the notes after the results.", "values": {"band_gap_eV": 1.46, "gap_type": "between opposite spins", "valence_top_at": "zone-boundary point k = (1, 0, −0.5)", "conduction_bottom_at": "near k = (1, 0.34, −0.35)", "least_direct_gap_eV": 1.55, "least_direct_gap_at": "near k = (1, 0.35, −0.54)", "sizes_of_the_largest_moments_within_atomic_spheres_μB": {"Co": 0.99, "O": 0.22}}, "structure": {"cell": {"a": 9.798, "b": 5.76, "c": 10.543, "beta": 116.06}, "sites": [["Mg", "2a", -0.0012, 0, -0.0019], ["Zn", "2a", 0.0945, 0, 0.5274], ["Zn", "2a", 0.2844, 0, 0.93], ["Zn", "2a", 0.6009, 0, 0.1381], ["Zn", "2a", 0.7284, 0, 0.4385], ["Co", "2a", 0.1513, 0, 0.269], ["Co", "2a", 0.6965, 0, 0.7445], ["Co", "4b", 0.3924, 0.2464, 0.2531], ["Co", "4b", 0.4495, 0.2436, 0.7417], ["O", "2a", 0.0679, 0, 0.8475], ["O", "2a", 0.3293, 0, 0.6475], ["O", "2a", 0.3592, 0, 0.3548], ["O", "2a", 0.4084, 0, 0.1364], ["O", "2a", 0.5795, 0, 0.8476], ["O", "2a", 0.8177, 0, 0.6419], ["O", "2a", 0.8742, 0, 0.3638], ["O", "2a", 0.9345, 0, 0.1548], ["O", "4b", 0.0655, 0.2693, 0.6465], ["O", "4b", 0.1061, 0.2262, 0.3714], ["O", "4b", 0.1757, 0.2105, 0.142], ["O", "4b", 0.3458, 0.2751, 0.8571]], "relaxed_in": "r²SCAN+U (U = 2.3 eV on Co)", "starting_structure": "a calculated one from the Alexandria database"}, "ground_state": {"method": "r²SCAN+U", "program": "dft", "energy_above_hull_meV_per_atom": 132, "band_gap_eV": 0.6, "magnetic_order": "ferromagnetic", "kind_of_order_is_decided_in_this_method": false}, "notes_on_the_results": {"notes": ["The valence top is in the majority spin, and the conduction bottom in the other.", "The remaining notes are on the crystal's structure and ground state.", "The magnetic order is undecided, since the lowest states are too close to rank with confidence."]}, "run_times": {"this_property": ["HSE06 single point with band energies (27 atoms, 30 k-points, bands at 7 k-points, spin-polarised): 2.7 min on 16 vCPUs (AMD EPYC)."]}}